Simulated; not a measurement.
{"formula": "CaAg2Au4Sn", "space_group": "R-3m", "property": "optical response and colour of a metal", "method": {"name": "r²SCAN", "program": "dft", "known_error": "In our tests on 21 metals, its reflectance near 633 nm missed the measured one by 4 percentage points in the median, but by 19 to 28 in copper, TiN and AuAl₂, and in an earlier test by 38 in VN."}, "notes": ["The spectrum is that of independent particles, without local fields or spin–orbit coupling. The free electrons' damping isn't calculated, but taken as 0.1 eV. The transitions between bands are smeared by 0.1 eV, and their lifetimes, which would smooth peaks and dips, are left out.", "A reflectance is a flat surface's at normal incidence, and the colour is that of its mirror reflection in daylight. They and ε are means over polarisations. The film is free-standing and has that mean ε, and the sunlight is AM1.5G. The sphere is far smaller than the wavelength, and a value for a range is a mean over photon energy.", "r²SCAN puts the filled d bands of Ag and Au too high, so any transitions from them begin too low, in a true metal by some tenths of an eV.", "The lowest plasmon is taken as the first energy at which ε₁ rises through zero with an ε₂ under 2, or under 5 if that zero is sharp. The strongest peak of energy loss can lie far higher. Over 8 eV ε₁ often grazes zero, so the plasmon can be many eV wide, and another zero could have counted. Its energy hasn't been tested against measurement."], "values": {"unscreened_plasma_energy_of_free_electrons_eV": 5.35, "least_unscreened_plasma_energy_over_polarisations_eV": 5.23, "polarisation_of_plasmon_and_onset": "none, as they are those of the mean ε", "lowest_plasmon_eV": 10.75, "interband_onset_eV": null, "reflectance_percent": {"450 nm": 74, "550 nm": 73, "633 nm": 73, "650 nm": 73}, "permittivity_at_633_nm": {"ε1": -17, "ε2": 22}, "interband_ε2": {"0.5 eV": 44, "0.75 eV": 61, "1 eV": 61, "1.25 eV": 48, "1.5 eV": 39, "2 eV": 21, "3 eV": 5.8, "5 eV": 4.4}, "plasmonic_quality_−ε1/ε2_at_633_nm": 0.8, "colour_CIELAB": {"L*": 88, "a*": -1, "b*": -1, "C*": 1}, "sunlight_absorbed_by_an_opaque_piece_percent": 27, "daylight_through_a_10_nm_film_percent": 20, "width_of_hyperbolic_range_eV": 0.0, "absorption_of_a_small_sphere_in_water_um2_per_um3": {"400 to 700 nm": 15, "700 to 1350 nm": 2.8}, "mean_interband_ε2_from_800_to_2500_nm": 52}, "structure": {"cell": {"a": 4.836, "c": 23.284}, "sites": [["Ca", "3a", 0, 0, 0], ["Ag", "6c", 0, 0, 0.2564], ["Au", "6c", 0, 0, 0.1305], ["Au", "6c", 0, 0, 0.3796], ["Sn", "3b", 0, 0, 0.5]], "relaxed_in": "r²SCAN", "starting_structure": "a calculated one from the Alexandria database"}, "ground_state": {"method": "r²SCAN", "program": "dft", "energy_above_hull_meV_per_atom": 93, "magnetic_order": "none"}, "notes_on_the_results": {"notes": ["The free electrons' plasma energy is 5.35 eV (5.4 across c and 5.2 along c). With the transitions between bands, the lowest plasmon lies at 10.75 eV, where the mean ε₁ rises through zero and ε₂, with the free electrons' part, is 1.7.", "Up to 8 eV, the mean ε₂ of the transitions between bands has a local peak of 59 at 0.9 eV. It is already over 1 at 0.3 eV, the lowest energy that is looked at, so no onset is given. A clear window, in which it stays under 1 just above the plasmon, is looked for only where the plasmon lies under 5 eV.", "At 633 nm, depending on the polarisation, it reflects 73% across c and 71% along c, a contrast of 3 points by the unrounded values.", "The absorption of a small sphere of it in water has no strong, clear peak between 0.5 and 5 eV, but rises to 84 μm² per μm³ by 5 eV. The sphere's plasmon needs ε₁ near −3.5 and a small ε₂."]}, "run_times": {"this_property": ["r²SCAN single point with independent-particle optics (8 atoms, 392 k-points, 122 bands, k·p interpolation between the k-points): 87 s on 4 vCPUs (AMD EPYC)."]}}